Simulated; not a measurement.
{"formula": "La3IrAl3Si2", "space_group": "P-62m", "property": "orbital make-up of the electronic states", "method": {"name": "r²SCAN, with Löwdin's projections of the states", "program": "our DFT code", "known_error": "In our tests on 61 crystals, our DFT code and VASP agreed within 0.05 eV on a centre and 1 point on a share nine times in ten, but another choice of orbitals often changes a share by 10 to 60% of itself, and typically moves a centre by 0.1 eV, or by 0.3 for an early metal's d and 0.7 for a metal's p."}, "notes": ["Our DFT code projects the states on free atoms' orbitals, made orthogonal by Löwdin's method, and our own script averages over energy, so counts and shares are approximate.", "A shell's centre is the mean energy of the middle 80% of its filled states, over all its element's atoms, and its marks are the means around their 10% and 90% points. Its count includes its share of the bonds, so a formally empty shell has one too.", "Energies are from the Fermi level, and states are counted down to −12 eV, or −17 for La 5d, Al 3p and Si 3p. A shell may have gaps between its marks, so its centre is a mean and needn't be a level. Weight in a distant band can pull a mark far out, and the centre too.", "Densities of states are of both spins, and are converged to about 5%, except beside narrow peaks and in dips. Those at the Fermi level are averaged over about 0.1 eV, so beside a steep edge they take in its tail.", "The rest of the states lies in shells that aren't named, such as most elements' outer s, or in no orbital, as between the atoms. Most metals' empty p shells aren't projected on, so their neighbours' counts and shares take in part of that weight.", "The d shell of La is wide enough to take in part of the neighbours' states, so its weight in the filled states and at the Fermi level can be too high.", "The f shell of La is empty in the free atom, so its count is mixed in from other states, and its weight in the filled states and at the Fermi level depends much on the projection.", "These states are calculated without spin–orbit coupling, which would split Ir 5d."], "values": {"filled_shells": {"La 5d": {"electrons_per_atom": 2.3, "centre_eV": -2.58, "lower_mark_eV": -6.8, "upper_mark_eV": -0.4}, "La 4f": {"electrons_per_atom": 0.2, "centre_eV": -1.93, "lower_mark_eV": -4.6, "upper_mark_eV": -0.4}, "Ir 5d": {"electrons_per_atom": 8.0, "centre_eV": -2.89, "lower_mark_eV": -4.4, "upper_mark_eV": -1.7}, "Al 3p": {"electrons_per_atom": 2.0, "centre_eV": -3.23, "lower_mark_eV": -7.6, "upper_mark_eV": -0.7}, "Si 3p": {"electrons_per_atom": 2.9, "centre_eV": -2.29, "lower_mark_eV": -5.1, "upper_mark_eV": -1.0}}, "states_at_the_fermi_level_per_eV_per_atom": 0.3, "mean_states_per_eV_per_atom_in_ranges_from_the_fermi_level": {"−1.5 to 0 eV": 0.49, "−0.3 to 0 eV": 0.34, "0 to 0.3 eV": 0.29, "0 to 1.5 eV": 0.57}, "shares_at_the_fermi_level_percent": {"La 5d": 54, "Al 3p": 19, "Ir 5d": 9, "Si 3p": 6, "La 4f": 5, "the rest": 7}, "states_at_the_fermi_level_per_eV_per_atom_of_its_element": {"La 5d": 0.48, "La 4f": 0.047, "Ir 5d": 0.23, "Al 3p": 0.17, "Si 3p": 0.073}}, "structure": {"cell": {"a": 7.255, "c": 4.374}, "sites": [["La", "3f", 0.4135, 0, 0], ["Ir", "1a", 0, 0, 0], ["Al", "3g", 0.7805, 0, 0.5], ["Si", "2d", "1/3", "2/3", 0.5]], "relaxed_in": "r²SCAN", "starting_structure": "a calculated one from the Alexandria database"}, "ground_state": {"method": "r²SCAN", "program": "our DFT code", "energy_above_hull_meV_per_atom": 46, "magnetic_order": "none"}, "notes_on_the_results": {"notes": ["Within 1.5 eV of the Fermi level the density of states, per eV and atom and averaged over about 0.1 eV, is highest (1.51) at the upper end of that range. Within 1.5 eV of the Fermi level it is lowest (0.29) at +0.10 eV."]}, "run_times": {"this_property": ["Our DFT code, r²SCAN single point with density of states (9 atoms, 288 k-points, 1,815-point k-mesh for the density of states): 19 s on 16 vCPUs (AMD EPYC)."]}}